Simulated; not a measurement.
{"title": "Diffusion of In through ZrC, by Zr vacancies", "series": ["Guests in ZrC, on the Zr site", "In in conducting carbides, on a metal's site"], "method": "Plane-wave PAW DFT in our DFT code, in a neutral periodic cell of the ideal crystal, of fixed size, at 0 K, with no zero-point energy or spin–orbit coupling. The learned potentials PET-MAD-S 1.6 and PET-OMat-S 1.0 proposed starting structures, and give none of the values. r²SCAN relaxed them with quicker settings: a 2×2×2 k-mesh, a smearing of 0.2 eV, coarser grids, larger cores for a host's late metals, and plane waves that fade out around 390 eV. r²SCAN's energies are single points at those structures, on a 5×5×5 mesh (interpolated from a coarser one) with that cutoff at 390 eV and a search for lower electronic and magnetic states, and are extrapolated from a smearing of 0.1 eV to none. PBEsol, RPBE and optB86b-vdW gave single points on the coarse mesh, with spin only where r²SCAN has moments and with those structures stretched to each one's own lattice, and take r²SCAN's correction for the mesh.", "search": "As the barrier was high, each potential led a search of its own. In the one that is kept, the potential found 130 forms and tried 487 paths between them. Over both, r²SCAN made 109 relaxations, screened the saddles that could matter by single points, and made 84 climbing-image elastic bands, from bent starts. No saddle's vibrations were calculated. The search allows one vacancy, within 6.0 Å of the guest, and at most one host atom on a wrong site, so it leaves out clusters of vacancies. This is diffusion through the perfect lattice, while in a real film grain boundaries are often much faster.", "definitions": "The migration barrier is the highest saddle of the lowest path found on which the guest can travel without end, over the defect's lowest form. The pair has to travel as a whole, so the vacancy must also get round the guest, or leave it and come back. A binding energy is positive where the two attract. The activation energies are the highest saddle over the lone guest on its site, with and without the cost of making the vacancy, and hold at low temperature while few guests are paired. But where a vacancy costs less than the binding energy, most guests on these sites are paired in equilibrium, so the one with equilibrium vacancies counts from the pair, and equals the migration barrier. Clusters aren't allowed for. A guest that prefers another sort of site has to pay that difference too. A removed host atom goes to a reservoir at either of two limits. Each is where the host meets that pure element (hexagonal close-packed Zr; diamond) or, if that comes first, where the other element's vacancies cost nothing. Each method has its own limits, which are named as in r²SCAN. These are outer bounds, which ignore antisites, the host's other compounds and any that the guest would form. A relaxation volume is by how much the defect would swell a free crystal, and directions are on the conventional cell's three axes.", "known_errors": "Against measurements, the main method's activation energies with equilibrium vacancies, taken at a pure element's chemical potential or midway between the two and not at these records' narrower limits, were 51% off on average (2.25 eV, and at worst 101% too high, for Mo in MoSi₂) for 10 cases in TiC, ZrC, NbC, NiAl, MoSi₂, TiSi₂, CoSi₂ and TiN, and 9 were too high. That misses our mark for the values. The other functionals erred alike. The cell's size and the search's limits explain a part. The rest, which wasn't tested, is probably that real samples are off stoichiometry, and diffuse by clusters of defects or along boundaries. So diffusion in a real film may be many decades faster. The barrier wasn't checked apart from the other terms. In tests, a final mesh 1.6 times as dense moved 9 barriers by 0.01 eV on average (0.4% of their size, and 0.03 eV at most), and 21 vacancies' formation energies by 0.03 eV on average (1.4% of their size, and 0.13 eV at most). Cells of twice the size moved 14 barriers by 0.09 eV on average (3.0% of their size, and 0.39 eV at most), and 12 vacancies' formation energies by 0.07 eV on average (2.3% of their size, and 0.29 eV at most). VASP in our DFT code's place moved 7 barriers by 0.01 eV on average (0.3% of their size, and 0.02 eV at most), and 4 vacancies' formation energies by 0.01 eV on average (0.3% of their size, and 0.02 eV at most). The search can miss a lower path or form. Of 53 routes that a test searched again, twice as hard and with other potentials, 4 ended with a saddle or a resting form over 0.1 eV lower, and 2 with one that much higher, by up to 23% of the barrier. Binding energies are less sure in proportion. The denser mesh moved 7 of them by 0.03 eV on average (9% of their size, and 0.06 eV at most), and the larger cells moved 10 by 0.04 eV (10%, and 0.14 eV at most).", "host": {"name": "ZrC", "structure": "rock salt", "space_group": "Fm-3m (225)", "r²SCAN lattice constants, Å": [4.712, 4.712, 4.712], "r²SCAN bulk modulus, GPa": 230, "supercell": "128 sites, at least 13.33 Å from their images", "formation energy, eV per atom": {"r²SCAN": -1.06, "RPBE": -0.92, "optB86b-vdW": -0.99}, "r²SCAN mean Bader charges, e": {"Zr": 2.0, "C": -2.0}, "r²SCAN chemical potentials, in eV from the pure elements'": {"Zr-rich (where C vacancies cost nothing)": {"Zr": -0.98, "C": -1.14}, "C-rich": {"Zr": -2.13, "C": 0.0}}}, "values": {"migration barrier, eV": {"r²SCAN": 5.1, "RPBE": 4.92, "optB86b-vdW": 5.28}, "vacancy's formation energy, eV": {"against pure Zr": {"r²SCAN": 8.07, "RPBE": 7.06, "optB86b-vdW": 8.17}, "Zr-rich (where C vacancies cost nothing)": {"r²SCAN": 7.08, "RPBE": 6.09, "optB86b-vdW": 7.38}, "C-rich": {"r²SCAN": 5.94, "RPBE": 5.21, "optB86b-vdW": 6.19}}, "activation energy with equilibrium vacancies, eV": {"Zr-rich (where C vacancies cost nothing)": {"r²SCAN": 9.93, "RPBE": 8.78, "optB86b-vdW": 10.14}, "C-rich": {"r²SCAN": 8.79, "RPBE": 7.9, "optB86b-vdW": 8.95}}, "the lone vacancy": "It rebuilds itself, which gains 1.78 eV in r²SCAN with the quicker settings. Empty or shared sites: Zr, C, C. An atom of C lies off the sites, 1.35 Å from an atom of C. An atom of C lies off the sites, 1.35 Å from an atom of C.", "binding energy of the lowest pair, eV": {"r²SCAN": 2.25, "RPBE": 2.23}, "the path's highest hop that moves the guest": {"in which": "the guest moves 3.43 Å and an atom of C moves 1.15 Å", "its top over the lowest pair, eV": {"r²SCAN": 4.7, "RPBE": 4.77, "optB86b-vdW": 4.81}}, "directions": "That barrier is for travel in all three dimensions."}, "rates": {"about": "Each is log₁₀ of a rate in s⁻¹, as ν exp(−E/kT) with that functional's energy. ν is 3.2 THz, the frequency in a sine-shaped well of the limiting hop's r²SCAN height, length and mass. That leaves out the entropy and the number of equivalent hops, which can add two or more decades, and an error of 0.1 eV is 0.75 decades at 400 °C.", "one pair's passages over the highest saddle": {"100 °C": {"r²SCAN": -56.3, "RPBE": -54.0, "optB86b-vdW": -58.8}, "400 °C": {"r²SCAN": -25.6, "RPBE": -24.3, "optB86b-vdW": -27.0}, "800 °C": {"r²SCAN": -11.4, "RPBE": -10.6, "optB86b-vdW": -12.3}}}, "the lowest form, in r²SCAN": {"form": "The guest is on a site of Zr, 0.03 Å from its centre. Empty or shared sites: C (2.4 Å from the guest), C (2.4 Å from the guest), Zr (3.4 Å from the guest). An atom of C (4.0 Å from the guest) lies off the sites, 1.46 Å from an atom of C. An atom of C (4.0 Å from the guest) lies off the sites, 1.46 Å from an atom of C.", "guest's nearest atoms' distances, Å": {"C": [2.39, 2.39, 2.41, 2.41]}, "guest's Bader charge, e": 0.66, "guest's Bader volume, Å³": 20.6, "guest's moment, μB": 0.0, "relaxation volume, Å³": -2.3, "atoms around the guest (x y z from it, Å)": "C 0.00 -0.04 -2.39; C 0.00 2.39 0.04; C 2.41 -0.07 0.06; C -2.41 -0.06 0.07; Zr 0.00 2.31 -2.31; Zr 2.35 -0.03 -2.33; Zr -2.35 2.33 0.03; Zr -2.36 -0.03 -2.34; Zr 2.36 2.34 0.03; Zr -2.42 -2.35 0.03; Zr 2.42 -0.02 2.35; Zr 2.42 -2.38 0.01; Zr -2.42 -0.01 2.38; Zr 0.00 -2.36 -2.44; Zr 0.00 2.44 2.37"}, "the highest saddle, in r²SCAN": {"on a hop in which": "an atom of Zr moves 3.4 Å and an atom of C moves 1.29 Å", "guest's nearest atoms' distances, Å": {"C": [2.34, 2.4, 2.4, 2.56, 2.94]}, "guest's Bader charge, e": 0.48, "guest's Bader volume, Å³": 20.6, "guest's moment, μB": 0.0, "relaxation volume, Å³": 9.9, "atoms around the guest (x y z from it, Å)": "C -2.34 0.00 0.02; C 0.14 2.40 0.00; C 0.17 -0.04 2.40; C 2.55 -0.11 -0.18; C 2.50 -0.77 -1.35; Zr -2.32 0.02 -2.23; Zr -2.24 2.37 0.04; Zr -2.23 0.00 2.39; Zr -2.33 -2.35 0.03; Zr 0.15 2.34 2.36; Zr 0.11 2.55 -2.24; Zr 0.15 -2.33 2.47; Zr 2.48 2.39 -0.04; Zr 2.51 -0.02 2.39; Zr 0.07 -2.57 -2.34"}, "path": {"about": "Energies here are r²SCAN's with the quicker settings, over form A, which is the lowest with the final ones. These hops can be repeated without end, and each round advances the guest by 1.67 Å along [1 1 0] on average.", "forms": {"A": {"energy, eV": 0.0, "form": "The guest is on a site of Zr, 0.03 Å from its centre. Empty or shared sites: C (2.4 Å from the guest), C (2.4 Å from the guest), Zr (3.4 Å from the guest). An atom of C (4.0 Å from the guest) lies off the sites, 1.46 Å from an atom of C. An atom of C (4.0 Å from the guest) lies off the sites, 1.46 Å from an atom of C."}, "B": {"energy, eV": 0.51, "form": "The guest is on a site of Zr, 0.08 Å from its centre. Empty or shared sites: C (2.4 Å from the guest), C (2.4 Å from the guest), Zr (3.4 Å from the guest). An atom of C (3.3 Å from the guest) lies off the sites, 1.36 Å from an atom of C. An atom of C (3.9 Å from the guest) lies off the sites, 1.46 Å from an atom of C."}, "C": {"energy, eV": 0.93, "form": "The guest is on a site of Zr, 0.15 Å from its centre. Empty or shared sites: C (2.5 Å from the guest), C (2.5 Å from the guest), Zr (3.5 Å from the guest). An atom of C (3.2 Å from the guest) lies off the sites, 1.34 Å from an atom of C. An atom of C (3.2 Å from the guest) lies off the sites, 1.34 Å from an atom of C."}, "D": {"energy, eV": 0.82, "form": "The guest is on a site of Zr, 0.11 Å from its centre. Empty or shared sites: C (2.4 Å from the guest), Zr (3.4 Å from the guest). An atom of C (3.1 Å from the guest) lies off the sites, 1.33 Å from an atom of C."}, "E": {"energy, eV": 2.5, "form": "The guest is on a site of Zr, 0.32 Å from its centre. Empty or shared sites: C (2.6 Å from the guest), Zr (3.6 Å from the guest). An atom of C (2.3 Å from the guest) lies off the sites, 1.29 Å from an atom of C."}, "F": {"energy, eV": 3.39, "form": "The guest is on a site of Zr, 0.62 Å from its centre. Empty or shared sites: C (2.6 Å from the guest), Zr (3.8 Å from the guest). An atom of C (2.1 Å from the guest) lies off the sites, 1.33 Å from an atom of C."}, "G": {"energy, eV": 4.26, "form": "The guest is on a site of Zr, 0.49 Å from its centre. Empty or shared sites: C (2.6 Å from the guest), Zr (3.4 Å from the guest). An atom of C (2.1 Å from the guest) lies off the sites, 1.31 Å from an atom of C."}, "H": {"energy, eV": 1.15, "form": "The guest is on a site of Zr, 0.06 Å from its centre. Empty or shared sites: C (2.4 Å from the guest), Zr (3.3 Å from the guest). An atom of C (4.1 Å from the guest) lies off the sites, 1.34 Å from an atom of C."}, "I": {"energy, eV": 1.61, "form": "The guest is on a site of Zr, 0.06 Å from its centre. Empty or shared sites: C (2.4 Å from the guest), Zr (3.3 Å from the guest). An atom of C (4.3 Å from the guest) lies off the sites, 1.52 Å from an atom of C."}, "J": {"energy, eV": 1.32, "form": "The guest is on a site of Zr, 0.08 Å from its centre. Empty or shared sites: C (2.4 Å from the guest), Zr (3.3 Å from the guest). An atom of C (4.1 Å from the guest) lies off the sites, 1.34 Å from an atom of C."}, "K": {"energy, eV": 1.23, "form": "The guest is on a site of Zr, 0.04 Å from its centre. Empty or shared sites: C (2.3 Å from the guest), Zr (3.3 Å from the guest). An atom of C (3.5 Å from the guest) lies off the sites, 1.48 Å from an atom of C."}, "L": {"energy, eV": 0.77, "form": "The guest is on a site of Zr, 0.06 Å from its centre. Empty or shared sites: C (2.3 Å from the guest), Zr (3.4 Å from the guest). An atom of C (3.7 Å from the guest) lies off the sites, 1.33 Å from an atom of C."}, "M": {"energy, eV": 2.88, "form": "The guest is on a site of Zr, 0.51 Å from its centre. Empty or shared sites: C (2.6 Å from the guest), C (2.6 Å from the guest), Zr (3.2 Å from the guest). An atom of C (2.1 Å from the guest) lies off the sites, 1.42 Å from an atom of C. An atom of C (3.4 Å from the guest) lies off the sites, 1.34 Å from an atom of C."}, "N": {"energy, eV": 2.16, "form": "The guest is on a site of Zr, 0.1 Å from its centre. Empty or shared sites: C (2.3 Å from the guest), Zr (3.3 Å from the guest). An atom of C (3.6 Å from the guest) lies off the sites, 1.34 Å from an atom of C."}, "O": {"energy, eV": 2.41, "form": "The guest is on a site of Zr, 0.11 Å from its centre. Empty or shared sites: C (2.3 Å from the guest), Zr (3.2 Å from the guest). An atom of C (3.4 Å from the guest) lies off the sites, 1.5 Å from an atom of C."}, "P": {"energy, eV": 2.19, "form": "The guest is on a site of Zr, 0.1 Å from its centre. Empty or shared sites: C (2.4 Å from the guest), Zr (3.4 Å from the guest). An atom of C (3.0 Å from the guest) lies off the sites, 1.34 Å from an atom of C."}, "Q": {"energy, eV": 3.37, "form": "The guest is on a site of Zr, 0.15 Å from its centre. Empty or shared sites: C (2.3 Å from the guest), C (2.5 Å from the guest), Zr (3.5 Å from the guest). An atom of C (3.0 Å from the guest) lies off the sites, 1.33 Å from an atom of C. An atom of C (4.0 Å from the guest) lies off the sites, 1.53 Å from an atom of C."}, "R": {"energy, eV": 3.41, "form": "The guest is on a site of Zr, 0.14 Å from its centre. Empty or shared sites: C (2.3 Å from the guest), C (2.5 Å from the guest), Zr (3.5 Å from the guest). An atom of C (3.0 Å from the guest) lies off the sites, 1.34 Å from an atom of C. An atom of C (4.3 Å from the guest) lies off the sites, 1.53 Å from an atom of C."}, "S": {"energy, eV": 2.73, "form": "The guest is on a site of Zr, 0.45 Å from its centre. Empty or shared sites: C (2.6 Å from the guest), C (2.6 Å from the guest), Zr (4.9 Å from the guest). An atom of C (2.1 Å from the guest) lies off the sites, 1.42 Å from an atom of C. An atom of C (4.9 Å from the guest) lies off the sites, 1.34 Å from an atom of C."}, "T": {"energy, eV": 2.84, "form": "The guest lies off the sites, 0.75 Å from the nearest. Empty or shared sites: Zr (0.7 Å from the guest), C (1.7 Å from the guest), C (2.6 Å from the guest), Zr (4.0 Å from the guest). An atom of C (2.2 Å from the guest) lies off the sites, 1.44 Å from an atom of C. An atom of C (4.1 Å from the guest) lies off the sites, 1.35 Å from an atom of C."}}, "hops": [{"from": "A", "to": "B", "in which": "an atom of C moves 1.3 Å", "top, eV": 0.75}, {"from": "B", "to": "C", "in which": "an atom of C moves 1.02 Å", "top, eV": 1.14}, {"from": "C", "to": "D", "in which": "an atom of C moves 1.86 Å", "top, eV": 2.03}, {"from": "D", "to": "E", "in which": "an atom of C moves 1.28 Å", "top, eV": 2.61}, {"from": "E", "to": "F", "in which": "an atom of C moves 1.45 Å", "top, eV": 3.75}, {"from": "F", "to": "G", "in which": "an atom of C moves 1.35 Å", "top, eV": 4.67}, {"from": "G", "to": "H", "in which": "the guest moves 3.43 Å and an atom of C moves 1.15 Å", "top, eV": 4.71}, {"from": "H", "to": "I", "in which": "an atom of C moves 0.77 Å", "top, eV": 1.81}, {"from": "I", "to": "J", "in which": "an atom of C moves 0.74 Å and an atom of C moves 0.6 Å", "top, eV": 1.86}, {"from": "J", "to": "K", "in which": "an atom of C moves 0.72 Å and an atom of C moves 0.64 Å", "top, eV": 1.69}, {"from": "K", "to": "L", "in which": "an atom of C moves 0.74 Å", "top, eV": 1.39}, {"from": "L", "to": "M", "in which": "an atom of C moves 2.13 Å", "top, eV": 4.05}, {"from": "M", "to": "N", "in which": "an atom of C moves 2.08 Å", "top, eV": 4.27}, {"from": "N", "to": "O", "in which": "an atom of C moves 0.75 Å", "top, eV": 2.64}, {"from": "O", "to": "P", "in which": "an atom of C moves 0.75 Å", "top, eV": 2.67}, {"from": "P", "to": "Q", "in which": "an atom of C moves 2.09 Å", "top, eV": 4.95}, {"from": "Q", "to": "R", "in which": "an atom of C moves 0.71 Å", "top, eV": 3.97}, {"from": "R", "to": "S", "in which": "an atom of Zr moves 3.4 Å and an atom of C moves 1.29 Å", "top, eV": 5.03}, {"from": "S", "to": "T", "in which": "an atom of C moves 2.23 Å and an atom of C moves 2.05 Å", "top, eV": 4.64}, {"from": "T", "to": "S", "in which": "an atom of C moves 1.89 Å", "top, eV": 3.6}, {"from": "S", "to": "R", "in which": "an atom of Zr moves 3.4 Å and an atom of C moves 1.29 Å", "top, eV": 5.03}, {"from": "R", "to": "Q", "in which": "an atom of C moves 0.71 Å", "top, eV": 3.97}, {"from": "Q", "to": "P", "in which": "an atom of C moves 2.09 Å", "top, eV": 4.95}, {"from": "P", "to": "O", "in which": "an atom of C moves 0.75 Å", "top, eV": 2.67}, {"from": "O", "to": "N", "in which": "an atom of C moves 0.75 Å", "top, eV": 2.64}, {"from": "N", "to": "M", "in which": "an atom of C moves 2.08 Å", "top, eV": 4.27}, {"from": "M", "to": "L", "in which": "an atom of C moves 2.13 Å", "top, eV": 4.05}, {"from": "L", "to": "D", "in which": "an atom of C moves 1.3 Å", "top, eV": 1.42}, {"from": "D", "to": "C", "in which": "an atom of C moves 1.86 Å", "top, eV": 2.03}, {"from": "C", "to": "B", "in which": "an atom of C moves 1.02 Å", "top, eV": 1.14}, {"from": "B", "to": "A", "in which": "an atom of C moves 1.3 Å", "top, eV": 0.75}]}, "run_times": ["r²SCAN relaxation of the perfect supercell, in our DFT code (128 atoms): 56 s on 16 vCPUs (AMD EPYC).", "r²SCAN single points at the full cutoff, on the fine mesh with a search for lower electronic states, and on the coarse mesh, in our DFT code (128 atoms): 667 s on 16 vCPUs (AMD EPYC).", "single points in PBEsol, RPBE, optB86b-vdW, in our DFT code (128 atoms): 83 s on 8 vCPUs (AMD EPYC).", "relaxations of a reference crystal or molecule in each functional, in our DFT code, 8 runs (2 to 8 atoms): 4 to 25 s each on 8 vCPUs (AMD EPYC).", "a search for forms and paths with the learned potential PET-OMat-S 1.0, which only proposes structures (127 atoms): 3,444 s on 8 vCPUs (AMD EPYC).", "a stretch of the search for the lowest path, which is many r²SCAN relaxations and elastic bands, in our DFT code, 2 runs (127 atoms): 596 to 1,428 s each on one H100.", "a search for forms and paths with the learned potential PET-MAD-S 1.6, which only proposes structures (127 atoms): 10,820 s on 8 vCPUs (Intel Xeon).", "r²SCAN single points at the full cutoff, on the fine mesh with a search for lower electronic states, and on the coarse mesh, in our DFT code, 6 runs (127 to 128 atoms): 26 to 47 s each on one H100.", "single points in PBEsol, RPBE, optB86b-vdW, in our DFT code, 3 runs (127 to 128 atoms): 12 to 33 s each on one H100.", "a search for single sites' forms with the learned potential PET-OMat-S 1.0, which only proposes structures, 2 runs (127 to 128 atoms): 95 to 346 s each on 4 vCPUs (AMD EPYC).", "r²SCAN relaxations of one site, in our DFT code, 2 runs (127 to 128 atoms): 86 to 669 s each on 8 vCPUs (AMD EPYC, AMD EPYC 9755)."]}